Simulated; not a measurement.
{"formula": "W", "space_group": "Im-3m", "property": "sound speeds, the Debye temperature, and rough estimates of the thermal conductivity", "method": {"name": "Christoffel's equation for sound, starting from the crystal as relaxed in r²SCAN", "program": "VASP 6.6.1", "run_in": "r²SCAN", "by_quantity": ["Debye temperature, longitudinal speed of sound, transverse speed of sound: r²SCAN, from the elastic constants"], "in_general": "The elastic constants, from strained cells in the ground state's own method, give the speeds and the Debye temperature. Cahill's model gives the conductivity of a glass, and Slack's formula a rough one for the crystal, with no scattering calculated and the anharmonicity guessed from Poisson's ratio. In our test on 51 measured crystals, with r²SCAN's elastic constants, Slack's was typically off by a factor of 2.6, either way. The ground state's own program gives the stresses. Our own scripts fit the elastic constants to them, and apply the published formulas."}, "structure": {"cell": {"a": 3.167}, "sites": [["W", "2a", 0, 0, 0]], "relaxed_in": "r²SCAN", "starting_structure": "a measured one from the Crystallography Open Database"}, "values": {"longitudinal_sound_speed_of_a_polycrystal_in_km/s": 5.31, "shear_sound_speed_of_a_polycrystal_in_km/s": 2.91, "Debye_mean_of_the_sound_speeds_in_km/s": 3.25, "highest_sound_speed_in_any_direction_in_km/s": 5.4, "lowest_sound_speed_in_any_direction_in_km/s": 2.84, "acoustic_impedance_of_a_polycrystal_in_MRayl": 102.1, "Debye_temperature_from_the_elastic_constants_in_K": 385, "least_lattice_thermal_conductivity_at_300_K_by_Cahill's_model_in_W/(m_K)": 0.88, "lattice_thermal_conductivity_at_300_K_by_Slack's_formula_in_W/(m_K)": null}, "notes_on_the_results": {"notes": ["Sound, from the elastic constants by VASP's r²SCAN: in a polycrystal 5.31 km/s lengthwise and 2.91 in shear, from a bulk modulus of 325 GPa, a shear modulus of 163 GPa and a density of 19.22 g/cm³. Its acoustic impedance is 102.1 MRayl.", "The three waves' speeds in km/s are 5.40, 2.84 and 2.84 along a. Over all directions they range from 2.84 to 5.40.", "Debye temperature: 385 K, from a mean speed of 3.25 km/s, which is over the single crystal's directions and weights the slowest waves most.", "Cahill's model gives 0.88 W/(m K) at 300 K for the conductivity that its lattice would have as a glass, which is roughly the least that it could have.", "In r²SCAN it is a metal, whose electrons carry and scatter heat, so Slack's estimate is left out."]}, "run_times": {"this_calculation": ["The learned potential PET-OMat, finite-difference Hessian to precondition DFT's relaxation, 2 runs (1 atom): 1 s each on 4 vCPUs (AMD EPYC).", "VASP, r²SCAN relaxation in a fixed cell for the elastic constants, 2 runs (1 atom, 30×30×30 k-mesh, 1 step): 2.1 to 2.6 min each on 16 vCPUs.", "Together these used 76 vCPU-minutes."]}}